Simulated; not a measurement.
{"formula": "As2S3", "space_group": "P2_1/c", "property": "point defect", "of": {"defect": "interstitial As"}, "method": {"name": "r²SCAN+rVV10 supercell at one k-point, searched from several starting structures in PBEsol, corrected for its size, and set against HSE06's band edges", "program": "VASP 6.6.1, with our DFT code for the band edges and the permittivity, and pydefect 0.10.1 for the correction", "known_error": "This sort of defect wasn't checked systematically, but donors' levels deeper than 0.1 eV were 0.4 eV from measured ones on average, and anion vacancies' 0.6 eV; formation energies were 0.5 eV off for Schottky and Frenkel pairs, nearly all in halides, and a like calculation of neutral oxygen vacancies was 0.8 eV off."}, "notes": ["Charges from +3 to +1 were calculated, in a supercell of 60 atoms whose images lie 9.6 Å apart. There, at one mean-value k-point, away from Γ, VASP relaxed 14 defect structures with PBEsol, and then, with r²SCAN+rVV10, the best at each charge that the defect held. A relaxation stops, often at its first step in the second functional, once it is predicted to gain under 4 meV more in the first or 8 meV in the second, and that gain is counted. One that runs out of steps may have up to 50 meV left. The size correction (after Kumagai and Oba) uses a static permittivity of 5.7 to 12.7 by axis.", "The remaining notes are on the crystal's structure and ground state.", "The gap in r²SCAN+rVV10 is typically 20 to 30% too narrow, by our tests."], "caution": "Some of these results are doubtful; see the notes after them.", "structure": {"cell": {"a": 4.28, "b": 9.634, "c": 12.196, "beta": 110.07}, "sites": [["As", "4e", 0.0992, 0.3075, 0.2342], ["As", "4e", 0.3762, 0.179, 0.0129], ["S", "4e", 0.0569, 0.7061, 0.1224], ["S", "4e", 0.1672, 0.1028, 0.1517], ["S", "4e", 0.3865, 0.6222, 0.9007]], "relaxed_in": "r²SCAN+rVV10", "starting_structure": "a measured one from the Crystallography Open Database"}, "values": {"host_band_gap_eV": 2.72, "stable_charges": [3, 2, 1, 0], "further_charges_may_be_stable": true, "transition_levels": [{"charges": "+3/+2", "above_valence_band_eV": 0.62, "below_conduction_band_eV": 2.1}, {"charges": "+2/+1", "above_valence_band_eV": 0.82, "below_conduction_band_eV": 1.9}, {"charges": "+1/0", "above_valence_band_eV": 2.53, "below_conduction_band_eV": 0.19, "kind": "shallow donor"}], "formation_energy_with_fermi_level_at_valence_band_top_eV": {"+3": -0.7, "+2": -0.08, "+1": 0.74, "0": 3.27}, "formation_energy_with_fermi_level_in_mid_gap_eV": 2.1, "growth_for_these_energies": {"favours_the_defect": "most", "chemical_potentials_from_elements_at_0_K_eV": {"As": -0.12}, "in_equilibrium_with": ["solid As₄S₄ from the Materials Project"]}, "opposite_growth": {"chemical_potentials_from_elements_at_0_K_eV": {"As": -0.43}, "in_equilibrium_with": ["elemental S"], "adds_to_formation_energy_eV": 0.31}, "unpaired_electrons": {"+3": 0, "+2": 1, "+1": 0}, "capture_of_a_carrier": {"charge_before": 2, "captures": "electron", "zero_phonon_line_eV": 1.9, "relaxation_energy_eV": 0.55, "mean_phonon_energy_meV": null, "huang_rhys_factor": null, "classical_barrier_to_nonradiative_capture_eV": null, "emission_peak_if_radiative_eV": 1.35, "emission_width_at_300_K_eV": 0.4}}, "ground_state": {"method": "r²SCAN+rVV10", "program": "our DFT code", "energy_above_hull_meV_per_atom": 0, "magnetic_order": "none"}, "notes_on_the_results": {"notes": ["From another starting structure this defect rearranged the whole cell, so a lower form exists, its energies are upper limits, and its levels may be wrong.", "Aligned by the mean electrostatic potential, HSE06's valence-band top lies 0.35 eV below r²SCAN+rVV10's, and its conduction-band bottom 0.29 eV above r²SCAN+rVV10's, whose gap is 2.09 eV with the supercell's settings. Unless it is said below, a deep level stays put while those edges move, so its depth changes by that edge's shift.", "The level (+1/0) is shallow: no supercell had that charge, and a hydrogen-like model with a calculated band mass of 1.1 free-electron masses binds it by roughly 0.19 eV.", "At a charge of +3, it has 6 S at 2.54 to 2.67 Å. At a charge of +2, with one unpaired electron and 55% of the atoms' spin on one As, it has 6 S at 2.53 to 2.92 Å. At a charge of +1, it has 2 S at 2.21 to 2.32 Å and 1 As at 2.50 Å, and one As atom has moved 1.3 Å off its site.", "From its element at 0 K, whatever else that would form, it costs 0.12 eV less.", "At a charge of +2 the defect can capture an electron from the conduction-band bottom, which frees 1.90 eV. The atoms then rearrange, by 32.0 amu^½ Å in mass-weighted distance, and give 0.55 eV to phonons, so the emission peaks at 1.35 eV. Of that relaxation, 0.07 eV is the correction for the cell's size, mostly for the ions' polarisation beyond it. The motion and its forces are only those within the cell. An atom moves by 1.5 Å or more, so that distance is too long if a like site lies nearer. By the forces that set off that motion, the phonons' mean energy is 14 meV, and so the Huang–Rhys factor is 40. That makes the band 0.21 eV wide at half its height in the cold, and 0.40 eV at 300 K. The two states' parabolas cross 0.82 eV up, which is the classical barrier to capture without light. Any error in HSE06's gap passes into these energies. One pair of parabolas doesn't describe so long a move, so the phonons' energy, the Huang–Rhys factor and the barrier can't be trusted. In our tests in GaN, this method's emission peaks were 0.15 to 0.9 eV too low.", "No run was made at a charge of 0, so a deeper state there isn't ruled out. No run was made at a negative charge, since the search stops where PBEsol shows no level of the defect's own for more electrons, so such a state isn't ruled out.", "With the Fermi level less than 0.23 eV above the valence-band top its energy is below zero, so it would form until it had pushed the Fermi level back.", "The size correction reaches 1.8 eV, so the energy at a charge of +3 is less sure. The charge +2 is stable by only 0.10 eV, which is within this method's error, so it may not be stable at all. Each charge's spin was chosen in PBEsol, at a k-point that splits degenerate levels, so a higher one may be the true one. Only its likeliest places were calculated, so a lower one may have been missed. Only the nearest neighbours are listed, so longer bonds may be left out. HSE06 often makes so wide a gap too narrow, by a few tenths of an eV or, in the widest, by over 2 eV, so levels may lie further from one edge or both than is given, and one just inside the true gap may be missed. The edges' error also passes into the formation energies of charged states, and of those with a shallow or localised carrier.", "The remark that a lower form exists rests on a run at a charge of +5, beyond the charges that were calculated here. So a further charge may be stable, but that doesn't show a lower form at any of these."]}, "run_times": {"this_property": ["Our DFT code, r²SCAN single point (20 atoms, 20 k-points): 9 s on 4 vCPUs (AMD EPYC).", "Our DFT code, r²SCAN single point (20 atoms, 84 k-points): 10 s on 16 vCPUs (AMD EPYC).", "Our DFT code, r²SCAN single point with band energies, 4 runs (20 atoms): from 6 s (20 k-points, bands at 37 k-points) to 14 s (20 k-points, bands at 72 k-points) on 16 vCPUs (AMD EPYC), summing to 38 s.", "Our DFT code, HSE06 single point with band energies (20 atoms, 24 k-points, bands at 1 k-point): 3.0 min on 16 vCPUs (AMD EPYC).", "Our DFT code, r²SCAN DFPT Γ-point phonons, permittivity and Born charges with their ground state (20 atoms, 45 k-points, 45-point k-mesh for the density and further k-points of its own for the field's response): 2.1 min on 16 vCPUs (AMD EPYC).", "pydefect, finite-size charge corrections, 19 runs: 2 to 3 s each on 4 vCPUs (AMD EPYC), summing to 55 s.", "Its runs, timed or not, include those on the perfect crystal, and any on an element, but not those behind its hull of competing phases."]}}